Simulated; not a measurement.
{"formula": "BOF", "space_group": "Cm", "property": "Raman spectrum", "method": {"name": "harmonic modes at Γ, from force constants by displacements in r²SCAN+rVV10, and Born charges and Raman tensors by perturbation theory in r²SCAN, with Placzek's formula for a powder's areas at 532 nm and 300 K, off resonance", "program": "The DFT code, with our own scripts for the modes, their symmetries and their areas", "known_error": "In our tests on 40 insulators, half of 110 measured Raman lines were met within 1.4%, and nine in ten within 7%; the line of largest area was the one that is measured strongest in 8 of 10 crystals (whose spectra we took from memory), and no efficiency was set against a measured one."}, "notes": ["Strongest means of largest area. Widths aren't calculated, and a narrow line may stand taller.", "Only a few kinds of bond are examined in naming a mode's motion, so it may also stretch others.", "Stability away from Γ wasn't calculated.", "The remaining notes are on the crystal's structure and ground state.", "The gap in r²SCAN+rVV10 is typically 20 to 30% too narrow, by our tests."], "caution": "The crystal's structure or ground state is in some doubt; see the notes after the results.", "values": {"lines_allowed_by_symmetry": 6, "strongest_line_cm-1": 814, "strongest_line_percent_of_area": 67, "strongest_line_efficiency_1e-9_per_cm_per_sr": 26, "total_efficiency_1e-9_per_cm_per_sr": 38, "lines": [{"frequency_cm-1": 185, "symmetry": "A′", "area_percent_of_strongest": 32, "kinetic_energy_and_motion": "F 54%, O 42%"}, {"frequency_cm-1": 391, "symmetry": "A″", "area_percent_of_strongest": 13, "kinetic_energy_and_motion": "F 59%, O 25%, B 16%"}, {"frequency_cm-1": 686, "symmetry": "A′", "area_percent_of_strongest": "<1", "kinetic_energy_and_motion": "B 73%, O 23%"}, {"frequency_cm-1": 814, "symmetry": "A′", "area_percent_of_strongest": 100, "kinetic_energy_and_motion": "O 58%, F 41%"}, {"frequency_cm-1": 1234, "symmetry": "A″", "area_percent_of_strongest": 2, "kinetic_energy_and_motion": "B 60%, O 40%; stretches B–O"}, {"frequency_cm-1": 1354, "symmetry": "A′", "area_percent_of_strongest": 1, "kinetic_energy_and_motion": "B 76%, F 18%; stretches B–F"}], "optical_modes_by_where_symmetry_allows_them": {"Raman and infrared": "4A′ + 2A″"}, "mean_electronic_permittivity": 2.1}, "structure": {"cell": {"a": 7.909, "b": 2.399, "c": 3.489, "beta": 95.72}, "sites": [["B", "2a", 0, 0, 0], ["O", "2a", 0.435, 0, 0.8631], ["F", "2a", 0.1293, 0, 0.2742]], "relaxed_in": "r²SCAN+rVV10", "starting_structure": "a calculated one from the Alexandria database"}, "ground_state": {"method": "r²SCAN+rVV10", "program": "dft", "energy_above_hull_meV_per_atom": 81, "magnetic_order": "none"}, "notes_on_the_results": {"notes": ["In the vibration at 814 cm⁻¹, with the largest move of an atom taken as 0.1 Å, the first-order changes of length include +0.06 Å for B–F (1.33 Å long) and +0.05 Å for B–O (1.37 Å long).", "Polar modes are given at their transverse frequencies, with only the Raman area that is scattered within about 15 cm⁻¹ of those. Their longitudinal and oblique waves scatter at other frequencies, up to 1562 cm⁻¹, and are left out of the lines, the total and the shares.", "The remaining notes are on the crystal's structure and ground state.", "In a separate calculation of its elastic constants at 0 K, a strain lowered the structure's energy, so it came out mechanically unstable. These values are for it undistorted.", "The crystal lies 81 meV per atom above another structure of this formula, one from our own calculations in space group Pbca, whose strongest bonds, judged by their lengths, form layers."]}, "run_times": {"this_property": ["r²SCAN+rVV10 finite-difference Γ-point phonons with their ground state (3 atoms, 288 k-points): 17 s on 16 vCPUs (Intel Xeon).", "r²SCAN DFPT permittivity and Born charges with their ground state (3 atoms, 288 k-points, further k-points of its own for the field's response): 9 s on 4 vCPUs (Intel Xeon).", "r²SCAN DFPT Raman tensors and χ⁽²⁾ with their ground state (3 atoms, 245 k-points, 486-point k-mesh for the density and further k-points of its own for the field's response): 7 s on 16 vCPUs (Intel Xeon).", "Together these used 7.0 vCPU-minutes."]}}